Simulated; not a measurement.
{"material": "Ni(111) on Ta₃N₅(110) (pseudobrookite structure)", "family": "metal films on covalent crystals", "design": {"metal": "Ni(111)", "substrate": "Ta3N5(110)"}, "interface": "Ni(111) on Ta₃N₅(110) (pseudobrookite structure)", "metal_structure": "fcc", "model": "A clean film on a clean face, at 0 K. It is strained to a common cell with at least six of its atoms to a layer, and never to a smaller one or a multiple of that, even where the two lattices match, so it usually meets the face at many different sites. The work of adhesion is the work to part them, or twice the metal's surface energy if that is less. The contact angle follows from it by the Young–Dupré equation.", "method": "r²SCAN+rVV10 with PAW at 450 eV, in the DFT code. The learned potential PET-MAD searched for the face's reconstruction and the film's placing, and DFT relaxed the lowest that it found, with the ceramic's lower half held and the film's outer layers rigid. There is no dipole correction. Each material's crystal and surface energy, and an insulator's band edges, were calculated once beforehand, and aren't among this design's timed runs.", "check_against_measurements": {"summary": "This method failed its check. The work of adhesion was compared with published wetting, mostly read at second hand. Nearly all is of liquid drops, whose works were divided by 0.78, the median ratio of the liquids' measured tensions to the calculated surface energies. On 27 pairs, changes were 0.65 J/m² off, where 0.45 was allowed and predicting none gives 0.61, and the values were 0.7 J/m² too high on average, perhaps because the measured faces were oxidised. Changes of metal on one crystal were 0.44 off, against 0.70, and changes of crystal 0.92, against 0.36. The angle was not scored, and the height and the barrier are unchecked. Only six of the listed crystals were compared, and no film of Sb, Bi or a compound.", "properties": {}}, "warnings": ["A barrier below about 1 eV may be no barrier at all, since r²SCAN's Fermi level stops near its own conduction edge, which lies up to 0.8 eV below HSE06's.", "The pair was screened for reactions by a potential with no spin, which can miss this metal's."], "caution": "Some of these results are doubtful; see the notes after them.", "work_of_adhesion_J_per_m2": 2.18, "work_to_part_J_per_m2": 2.18, "work_to_part_before_sides_relax_J_per_m2": 3.07, "work_to_part_by_PET_MAD_J_per_m2": 1.87, "given_back_as_sides_relax_J_per_m2": {"film": 0.1, "ceramic": 0.78}, "contact_angle_degrees": 97, "metal_surface_energy_J_per_m2": 2.47, "ceramic_surface_energy_mean_of_both_faces_J_per_m2": 1.48, "first_layer_above_highest_ceramic_atom_angstrom": 1.34, "first_layer_to_nearest_ceramic_atom": {"Ni–N": {"least_angstrom": 1.88, "mean_angstrom": 2.26, "film_atoms": 21, "film_atoms_near_the_least": 14, "near_means_within_angstrom": 0.35}, "Ni–Ta": {"least_angstrom": 2.46, "mean_angstrom": 2.82, "film_atoms": 21, "film_atoms_near_the_least": 13, "near_means_within_angstrom": 0.35}}, "in_the_top_angstrom_of_a_cell_of_the_bare_face": "5 N and 3 Ta", "area_angstrom2": 112.4, "film_principal_strains": [0.0557, -0.0253], "angle_as_laid_between_film_shortest_in_plane_bond_and_face_shortest_repeat_degrees": 11.8, "k_mesh": [3, 3, 1], "electron_barrier_with_HSE06_edges_eV": 0.42, "ceramic_HSE06_gap_on_its_mesh_eV": 2.29, "barrier_range_over_the_middle_atoms_eV": 0.24, "barrier_definition": "The bulk's HSE06 conduction edge, lined up on the electrostatic potential at the slab's middle atoms, less the slab's r²SCAN+rVV10 Fermi level. The range is the span of those atoms' line-ups. That span is between single sites of a thin, relaxed slab, and isn't the mean's error. In 173 test designs the innermost atoms alone moved the mean by at most about 0.25 eV.", "bulk_HSE06_and_r2SCAN_edges_seconds_on_16_CPUs": 50, "crystals": ["Ta₃N₅ is indexed in Cmcm, with a = 3.869 Å, b = 10.242 Å, c = 10.269 Å, as DFT relaxed it. It started from the Crystallography Open Database's entry 1005006, which PET-MAD relaxed first."], "structure_relaxed_by_PET_MAD": {"cell_angstrom": [[0.0, -10.948, 0.0], [10.269, -5.474, 0.0], [0.0, 0.0, 27.952]], "elements": ["N", "N", "N", "N", "N", "N", "Ta", "Ta", "Ta", "Ta", "Ta", "Ta", "N", "N", "N", "N", "N", "N", "N", "N", "Ta", "Ta", "Ta", "Ta", "Ta", "Ta", "N", "N", "N", "N", "N", "N", "N", "N", "N", "N", "N", "N", "Ta", "Ta", "Ta", "Ta", "Ta", "Ta", "N", "N", "N", "N", "N", "N", "N", "N", "Ta", "Ta", "Ta", "Ta", "Ta", "Ta", "N", "N", "N", "N", "N", "N", "N", "N", "N", "N", "N", "N", "Ta", "Ta", "Ta", "Ta", "Ta", "Ta", "N", "N", "N", "N", "N", "N", "N", "N", "Ta", "Ta", "Ta", "Ta", "Ta", "Ta", "N", "N", "N", "N", "N", "N", "Ni", "Ni", "Ni", "Ni", "Ni", "Ni", "Ni", "Ni", "Ni", "Ni", "Ni", "Ni", "Ni", "Ni", "Ni", "Ni", "Ni", "Ni", "Ni", "Ni", "Ni", "Ni", "Ni", "Ni", "Ni", "Ni", "Ni", "Ni", "Ni", "Ni", "Ni", "Ni", "Ni", "Ni", "Ni", "Ni", "Ni", "Ni", "Ni", "Ni", "Ni", "Ni", "Ni", "Ni", "Ni", "Ni", "Ni", "Ni", "Ni", "Ni", "Ni", "Ni", "Ni", "Ni", "Ni", "Ni", "Ni", "Ni", "Ni", "Ni", "Ni", "Ni", "Ni", "Ni", "Ni", "Ni", "Ni", "Ni", "Ni", "Ni", "Ni", "Ni", "Ni", "Ni", "Ni", "Ni", "Ni", "Ni", "Ni", "Ni", "Ni", "Ni", "Ni", "Ni"], "positions_angstrom": [[9.493, -10.912, 5.5], [9.493, -5.438, 5.5], [5.909, -10.912, 5.501], [5.909, -5.437, 5.501], [2.567, -6.123, 5.829], [2.567, -11.597, 5.829], [7.702, -6.27, 6.057], [7.702, -11.744, 6.057], [4.515, -6.806, 6.212], [4.515, -12.28, 6.212], [0.618, -6.806, 6.213], [0.618, -1.332, 6.213], [9.014, -7.831, 6.431], [9.014, -13.305, 6.431], [6.388, -7.834, 6.414], [6.388, -13.308, 6.414], [1.207, -8.743, 6.679], [1.207, -3.269, 6.679], [3.927, -8.741, 6.684], [3.927, -3.267, 6.684], [5.742, -9.497, 7.017], [5.742, -4.023, 7.017], [9.66, -9.499, 7.02], [9.66, -14.973, 7.02], [2.567, -10.09, 7.236], [2.567, -4.616, 7.236], [7.701, -10.597, 7.558], [7.701, -5.123, 7.558], [0.718, -5.792, 7.774], [0.718, -11.266, 7.774], [4.414, -5.794, 7.775], [4.414, -11.268, 7.775], [9.506, -9.363, 9.109], [9.506, -14.838, 9.109], [5.898, -9.363, 9.109], [5.898, -3.889, 9.109], [2.567, -10.056, 9.326], [2.567, -4.581, 9.326], [7.701, -10.419, 9.588], [7.701, -4.945, 9.588], [4.518, -5.569, 9.769], [4.518, -11.044, 9.769], [0.617, -5.569, 9.769], [0.617, -11.044, 9.769], [9.046, -6.397, 10.082], [9.046, -11.871, 10.082], [6.357, -6.397, 10.082], [6.357, -11.871, 10.082], [1.218, -7.292, 10.405], [1.222, -1.83, 10.424], [3.906, -7.298, 10.39], [3.904, -12.76, 10.427], [5.748, -8.139, 10.652], [5.754, -13.623, 10.69], [9.656, -8.139, 10.673], [9.636, -13.621, 10.683], [2.548, -8.754, 10.865], [2.582, -3.294, 10.902], [7.709, -9.088, 11.104], [7.691, -14.572, 11.159], [0.747, -9.762, 11.334], [0.797, -4.358, 11.423], [4.36, -9.794, 11.359], [4.383, -4.281, 11.359], [9.524, -8.014, 12.75], [9.544, -13.43, 12.778], [5.899, -8.02, 12.689], [5.84, -13.489, 12.804], [2.542, -8.679, 12.953], [2.56, -3.202, 13.04], [7.701, -9.028, 13.162], [7.693, -14.508, 13.262], [4.53, -9.616, 13.353], [4.506, -4.106, 13.446], [0.603, -9.603, 13.397], [0.6, -4.122, 13.44], [9.051, -10.524, 13.569], [9.018, -5.002, 13.587], [6.371, -10.472, 13.704], [6.318, -4.859, 14.149], [1.199, -5.818, 14.374], [1.179, -11.417, 13.713], [3.966, -5.987, 13.513], [3.942, -11.421, 13.852], [5.764, -6.785, 14.259], [5.779, -12.201, 14.356], [9.592, -6.748, 14.286], [9.578, -12.22, 14.329], [2.683, -7.204, 14.277], [2.512, -1.714, 14.382], [7.67, -7.632, 14.658], [7.744, -13.202, 14.808], [0.815, -8.528, 15.178], [0.625, -2.795, 15.089], [4.384, -8.245, 14.961], [4.293, -2.974, 15.2], [9.631, -21.656, 16.613], [9.254, -19.309, 16.442], [8.739, -16.89, 16.593], [8.152, -14.553, 16.381], [7.675, -23.177, 16.43], [7.239, -20.877, 16.552], [12.005, -22.374, 16.358], [11.657, -20.096, 16.547], [11.174, -17.75, 16.494], [10.64, -15.424, 16.413], [10.15, -24.019, 16.606], [14.529, -23.276, 16.44], [14.081, -20.894, 16.366], [13.637, -18.511, 16.645], [13.115, -16.191, 16.585], [12.526, -24.802, 16.522], [6.916, -18.527, 16.424], [6.288, -16.124, 16.294], [15.987, -19.277, 16.514], [15.549, -27.868, 16.679], [15.049, -25.6, 16.518], [9.116, -23.018, 18.498], [8.633, -20.629, 18.502], [8.159, -18.292, 18.495], [7.597, -15.942, 18.446], [7.144, -13.619, 18.461], [6.739, -22.215, 18.511], [11.584, -23.766, 18.516], [11.1, -21.446, 18.498], [10.583, -19.097, 18.511], [10.142, -16.738, 18.478], [9.56, -14.441, 18.486], [13.982, -24.562, 18.484], [13.522, -22.223, 18.371], [13.044, -19.908, 18.515], [12.558, -17.539, 18.513], [12.037, -26.137, 18.505], [6.19, -19.858, 18.476], [15.988, -23.003, 18.401], [15.469, -20.691, 18.453], [15.022, -18.311, 18.573], [14.496, -26.884, 18.541], [8.577, -24.356, 20.451], [8.088, -22.01, 20.451], [7.599, -19.664, 20.451], [7.11, -17.317, 20.451], [6.621, -14.971, 20.451], [6.132, -12.625, 20.451], [11.022, -25.138, 20.451], [10.533, -22.792, 20.451], [10.044, -20.446, 20.451], [9.555, -18.099, 20.451], [9.066, -15.753, 20.451], [13.467, -25.92, 20.451], [12.978, -23.574, 20.451], [12.489, -21.228, 20.451], [12.0, -18.881, 20.451], [11.511, -16.535, 20.451], [15.912, -26.702, 20.451], [15.423, -24.356, 20.451], [14.934, -22.01, 20.451], [14.445, -19.664, 20.451], [13.956, -17.317, 20.451], [9.555, -21.749, 22.452], [9.066, -19.403, 22.452], [8.577, -17.057, 22.452], [8.088, -14.711, 22.452], [7.599, -23.313, 22.452], [7.11, -20.967, 22.452], [12.0, -22.531, 22.452], [11.511, -20.185, 22.452], [11.022, -17.839, 22.452], [10.533, -15.493, 22.452], [10.044, -24.095, 22.452], [14.445, -23.313, 22.452], [13.956, -20.967, 22.452], [13.467, -18.621, 22.452], [12.978, -16.275, 22.452], [12.489, -24.877, 22.452], [6.621, -18.621, 22.452], [6.132, -16.275, 22.452], [15.912, -19.403, 22.452], [15.423, -28.005, 22.452], [14.934, -25.659, 22.452]]}, "structure_relaxed_by_DFT": {"cell_angstrom": [[0.0, -10.948, 0.0], [10.269, -5.474, 0.0], [0.0, 0.0, 27.952]], "elements": ["N", "N", "N", "N", "N", "N", "Ta", "Ta", "Ta", "Ta", "Ta", "Ta", "N", "N", "N", "N", "N", "N", "N", "N", "Ta", "Ta", "Ta", "Ta", "Ta", "Ta", "N", "N", "N", "N", "N", "N", "N", "N", "N", "N", "N", "N", "Ta", "Ta", "Ta", "Ta", "Ta", "Ta", "N", "N", "N", "N", "N", "N", "N", "N", "Ta", "Ta", "Ta", "Ta", "Ta", "Ta", "N", "N", "N", "N", "N", "N", "N", "N", "N", "N", "N", "N", "Ta", "Ta", "Ta", "Ta", "Ta", "Ta", "N", "N", "N", "N", "N", "N", "N", "N", "Ta", "Ta", "Ta", "Ta", "Ta", "Ta", "N", "N", "N", "N", "N", "N", "Ni", "Ni", "Ni", "Ni", "Ni", "Ni", "Ni", "Ni", "Ni", "Ni", "Ni", "Ni", "Ni", "Ni", "Ni", "Ni", "Ni", "Ni", "Ni", "Ni", "Ni", "Ni", "Ni", "Ni", "Ni", "Ni", "Ni", "Ni", "Ni", "Ni", "Ni", "Ni", "Ni", "Ni", "Ni", "Ni", "Ni", "Ni", "Ni", "Ni", "Ni", "Ni", "Ni", "Ni", "Ni", "Ni", "Ni", "Ni", "Ni", "Ni", "Ni", "Ni", "Ni", "Ni", "Ni", "Ni", "Ni", "Ni", "Ni", "Ni", "Ni", "Ni", "Ni", "Ni", "Ni", "Ni", "Ni", "Ni", "Ni", "Ni", "Ni", "Ni", "Ni", "Ni", "Ni", "Ni", "Ni", "Ni", "Ni", "Ni", "Ni", "Ni", "Ni", "Ni"], "positions_angstrom": [[9.493, -10.912, 5.5], [9.493, -5.438, 5.5], [5.909, -10.912, 5.501], [5.909, -5.437, 5.501], [2.567, -6.123, 5.829], [2.567, -11.597, 5.829], [7.702, -6.27, 6.057], [7.702, -11.744, 6.057], [4.515, -6.806, 6.212], [4.515, -12.28, 6.212], [0.618, -6.806, 6.213], [0.618, -1.332, 6.213], [9.014, -7.831, 6.431], [9.014, -13.305, 6.431], [6.388, -7.834, 6.414], [6.388, -13.308, 6.414], [1.207, -8.743, 6.679], [1.207, -3.269, 6.679], [3.927, -8.741, 6.684], [3.927, -3.267, 6.684], [5.742, -9.497, 7.017], [5.742, -4.023, 7.017], [9.66, -9.499, 7.02], [9.66, -14.973, 7.02], [2.567, -10.09, 7.236], [2.567, -4.616, 7.236], [7.701, -10.597, 7.558], [7.701, -5.123, 7.558], [0.718, -5.792, 7.774], [0.718, -11.266, 7.774], [4.414, -5.794, 7.775], [4.414, -11.268, 7.775], [9.506, -9.363, 9.109], [9.506, -14.838, 9.109], [5.898, -9.363, 9.109], [5.898, -3.889, 9.109], [2.567, -10.056, 9.326], [2.567, -4.581, 9.326], [7.701, -10.419, 9.588], [7.701, -4.945, 9.588], [4.518, -5.569, 9.769], [4.518, -11.044, 9.769], [0.617, -5.569, 9.769], [0.617, -11.044, 9.769], [9.046, -6.397, 10.082], [9.046, -11.871, 10.082], [6.357, -6.397, 10.082], [6.357, -11.871, 10.082], [1.226, -7.299, 10.381], [1.225, -1.834, 10.406], [3.902, -7.302, 10.372], [3.899, -12.767, 10.407], [5.734, -8.131, 10.665], [5.74, -13.614, 10.707], [9.664, -8.131, 10.692], [9.648, -13.612, 10.696], [2.548, -8.744, 10.881], [2.581, -3.284, 10.921], [7.708, -9.086, 11.091], [7.695, -14.564, 11.137], [0.747, -9.772, 11.327], [0.779, -4.36, 11.403], [4.363, -9.797, 11.344], [4.372, -4.292, 11.345], [9.528, -8.025, 12.738], [9.566, -13.433, 12.757], [5.88, -8.032, 12.68], [5.822, -13.495, 12.786], [2.549, -8.686, 12.943], [2.547, -3.211, 13.021], [7.698, -9.034, 13.135], [7.693, -14.478, 13.229], [4.52, -9.604, 13.351], [4.531, -4.096, 13.438], [0.6, -9.592, 13.393], [0.611, -4.107, 13.43], [9.043, -10.501, 13.638], [9.01, -4.959, 13.674], [6.372, -10.452, 13.746], [6.331, -4.875, 14.078], [1.208, -5.822, 14.32], [1.159, -11.431, 13.674], [3.969, -5.988, 13.489], [3.93, -11.414, 13.837], [5.778, -6.778, 14.239], [5.775, -12.181, 14.366], [9.586, -6.732, 14.288], [9.592, -12.207, 14.319], [2.698, -7.194, 14.261], [2.498, -1.715, 14.356], [7.653, -7.632, 14.621], [7.718, -13.145, 14.73], [0.812, -8.53, 15.165], [0.615, -2.789, 15.088], [4.391, -8.25, 14.953], [4.307, -3.004, 15.182], [9.63, -21.698, 16.643], [9.271, -19.349, 16.512], [8.751, -16.955, 16.627], [8.143, -14.634, 16.475], [7.707, -23.25, 16.442], [7.223, -20.925, 16.549], [12.037, -22.414, 16.404], [11.646, -20.126, 16.564], [11.171, -17.775, 16.505], [10.642, -15.456, 16.442], [10.15, -24.047, 16.605], [14.545, -23.301, 16.446], [14.084, -20.937, 16.407], [13.633, -18.554, 16.623], [13.127, -16.238, 16.596], [12.527, -24.821, 16.524], [6.915, -18.549, 16.44], [6.282, -16.191, 16.412], [15.988, -19.316, 16.561], [15.553, -27.91, 16.69], [15.033, -25.639, 16.526], [9.136, -23.022, 18.526], [8.636, -20.66, 18.53], [8.172, -18.33, 18.524], [7.641, -15.975, 18.492], [7.158, -13.65, 18.5], [6.738, -22.241, 18.531], [11.592, -23.803, 18.539], [11.112, -21.465, 18.524], [10.603, -19.123, 18.554], [10.16, -16.758, 18.509], [9.586, -14.447, 18.522], [13.991, -24.594, 18.508], [13.542, -22.247, 18.405], [13.055, -19.923, 18.536], [12.573, -17.549, 18.524], [12.058, -26.157, 18.529], [6.199, -19.89, 18.493], [15.99, -23.03, 18.448], [15.479, -20.696, 18.499], [15.019, -18.333, 18.596], [14.504, -26.914, 18.561], [8.595, -24.37, 20.493], [8.106, -22.024, 20.493], [7.617, -19.678, 20.493], [7.128, -17.332, 20.493], [6.639, -14.986, 20.493], [6.15, -12.64, 20.493], [11.04, -25.152, 20.493], [10.551, -22.806, 20.493], [10.062, -20.46, 20.493], [9.573, -18.114, 20.493], [9.084, -15.768, 20.493], [13.485, -25.935, 20.493], [12.996, -23.588, 20.493], [12.507, -21.242, 20.493], [12.018, -18.896, 20.493], [11.529, -16.55, 20.493], [15.93, -26.717, 20.493], [15.441, -24.37, 20.493], [14.952, -22.024, 20.493], [14.463, -19.678, 20.493], [13.974, -17.332, 20.493], [9.573, -21.764, 22.494], [9.084, -19.418, 22.494], [8.595, -17.072, 22.494], [8.106, -14.725, 22.494], [7.617, -23.328, 22.494], [7.128, -20.982, 22.494], [12.018, -22.546, 22.494], [11.529, -20.2, 22.494], [11.04, -17.854, 22.494], [10.551, -15.508, 22.494], [10.062, -24.11, 22.494], [14.463, -23.328, 22.494], [13.974, -20.982, 22.494], [13.485, -18.636, 22.494], [12.996, -16.29, 22.494], [12.507, -24.892, 22.494], [6.639, -18.636, 22.494], [6.15, -16.29, 22.494], [15.93, -19.418, 22.494], [15.441, -28.02, 22.494], [14.952, -25.674, 22.494]]}, "notes_on_the_results": {"warnings": ["The ceramic's top, from which the height is taken, is at its highest N, and 0.20 Å above the bare face's. Of the atoms in its outer 1 Å, 5 of 11 N have risen by 0.11 to 0.30 Å, 1 of 6 Ta has risen by 0.12 Å, 3 of 11 N have sunk by 0.24 to 0.59 Å and 1 of 6 Ta has sunk by 0.17 Å. The rest have kept their heights within 0.1 Å."]}, "run_times": ["search of a film's placings with PET-MAD (180 atoms): 296 s on 16 vCPUs (AMD EPYC).", "r²SCAN+rVV10 relaxation of a slab (180 atoms): 2,012 s on 60 vCPUs (Intel Xeon).", "r²SCAN+rVV10 relaxation of a slab, 4 runs (84 to 96 atoms): 174 to 3,397 s each on 16 vCPUs (Intel Xeon).", "r²SCAN+rVV10 levels of a slab (180 atoms): 497 s on 60 vCPUs (Intel Xeon)."]}